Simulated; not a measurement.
{"formula": "CuMgO2", "space_group": "Cmmm", "property": "relaxed structure and formation energy", "method": {"name": "r²SCAN+U (U = 3 eV on Cu)", "program": "dft", "known_error": "On oxides, oxysalts and halides of mono- and divalent Cu in our tests, each left out of the fit of its elements' energies, it missed measured formation enthalpies by 0.02 eV per atom on average. Its competing phases and elements may have used any of our builds. Put on one zero, their energies agreed within 0.13 meV per atom in nine of ten, but about one magnetic run in fifty ended in another state."}, "notes": ["A learned potential took the relaxation's first steps, and DFT finished it. No distortion of lower symmetry was looked for, except any that an order of spins or orbitals brings, so the crystal may be unstable against one.", "The hull is built from a list of measured and predicted phases of these elements, in the same method. Most of those were relaxed by a learned potential and then loosely by DFT, which in a few left the potential's cell as it was.", "The energies of the metals with a U, and of O₂, F₂ and Cl₂, each have a shift that is fitted to measured formation enthalpies.", "A label such as Cu1 counts that element's sites, in the structure's order.", "The formation energy is relative to Cu's fitted energy, hcp Mg and O₂'s fitted energy.", "r²SCAN+U can choose the wrong magnetic order, or give one to a crystal that really has none."], "caution": "Some of these results are doubtful; see the notes after them.", "structure": {"cell": {"a": 5.464, "b": 10.672, "c": 2.864}, "sites": [["Cu", "2a", 0, 0, 0], ["Cu", "2b", 0.5, 0, 0], ["Mg", "4f", 0.25, 0.25, 0.5], ["O", "4i", 0, 0.1748, 0], ["O", "4j", 0, 0.3886, 0.5]], "relaxed_in": "r²SCAN+U (U = 3 eV on Cu)", "before_relaxation": {"source": "a calculated one from the Alexandria database", "space_group": "Cmmm", "cell": {"a": 5.558, "b": 10.699, "c": 2.906}, "sites": [["Cu", "2a", 0, 0, 0], ["Cu", "2b", 0.5, 0, 0], ["Mg", "4f", 0.25, 0.25, 0.5], ["O", "4i", 0, 0.1755, 0], ["O", "4j", 0, 0.3887, 0.5]]}}, "values": {"formation_energy_eV_per_atom": -1.774, "energy_above_hull_meV_per_atom": 156, "band_gap_eV": 0.0, "states_at_fermi_level_per_eV_per_atom": 0.23, "unenhanced_sommerfeld_coefficient_mJ_per_K2_per_mol_of_atoms": 0.55, "density_g_per_cm3": 4.77, "volume_Å3_per_atom": 10.44, "magnetic_order": "antiferromagnetic", "kind_of_order_is_decided_in_this_method": true, "net_moment_μB_per_formula_unit": 0.0, "dimensions_of_bonding": 3, "is_polar": false, "nearest_neighbours_Å": {"Cu–O": 1.86, "Mg–O": 2.01}, "neighbours": {"Cu1": "2 O at 1.87 Å (180° apart) and 4 Cu (2 at 2.73 and 2 at 2.86 Å)", "Cu2": "4 O at 1.86 Å and 2 Cu at 2.73 Å [CuO₄ square, angles 79 to 101°]", "Mg": "6 O (2 at 2.01 and 4 at 2.14 Å) [MgO₆ octahedron, angles 81 to 99°]", "O1": "1 Cu at 1.87 Å and 4 Mg at 2.14 Å", "O2": "2 Cu at 1.86 Å and 2 Mg at 2.01 Å"}, "shortest_distances_of_other_pairs_Å": {"Mg–Mg": 2.73, "Cu–Mg": 3.32}, "lowest_mixture_of_other_formulas": [{"formula": "CuO", "space_group": "C2/c", "share_of_atoms": 0.5, "formation_energy_eV_per_atom": -0.813, "structure_is_from": "the Materials Project"}, {"formula": "MgO", "space_group": "Fm-3m", "share_of_atoms": 0.5, "formation_energy_eV_per_atom": -3.047, "structure_is_from": "the Materials Project"}], "energy_above_that_mixture_meV_per_atom": 156}, "notes_on_the_results": {"notes": ["The states at the Fermi level are averaged over about 0.1 eV. Its bands overlap so little that this average may be what gives it most of them, so they and the Sommerfeld coefficient are only rough.", "Through its 2 O, Cu1 shares corners with 8 Mg. Through its 4 O, Cu2 shares edges with 2 Cu, and corners with 8 Mg. Through its 6 O, Mg shares faces with 2 Mg, edges with 2 Mg, and corners with 8 Cu and 4 Mg (Mg–O–Mg 136°).", "Another structure of this formula, one from the Materials Project in space group Cmme, lies 127 meV per atom below the crystal. That structure has a formation energy of −1.901 eV per atom and 9.4 Å³ per atom, and is listed with 8 atoms in its primitive cell. On its own mesh of k-points, that structure's gap is 1.5 eV in r²SCAN+U (a full calculation may find another magnetic order, and a gap that differs by about 1 eV).", "Occupations of the d shells' natural orbitals, out of 1 for each spin, with U = 3 eV on Cu: Cu1, majority 1.00 × 4, 0.92 and minority 1.00 × 3, 0.99, 0.71; Cu2, majority 1.00 × 3, 0.97, 0.79 and minority 1.00 × 3, 0.96, 0.53.", "The electrons with a U may settle in several states, and this is the lowest that a search found in this cell.", "Any gap is under 0.05 eV, as the valence and conduction bands touch or nearly do.", "The crystal comes out as a metal with its U, which suits insulators: a U favours moments, and an order of charges or orbitals that would open a gap can be missed."]}, "run_times": {"relaxation_and_ground_state": ["The learned potential PET-MAD, first guess at the structure, which DFT may not use (8 atoms): 17 s on 4 vCPUs (AMD EPYC).", "r²SCAN+U single point, 16 runs: from 8 s (8 atoms, 224 k-points, light settings) to 19 s (16 atoms, 135 k-points, spin-polarised, light settings) on 4 vCPUs (AMD EPYC), summing to 3.4 min.", "r²SCAN+U single point, 7 runs (spin-polarised): from 10 s (16 atoms, 120 k-points, light settings) to 16 s (16 atoms, 576 k-points) on 16 vCPUs (AMD EPYC), summing to 86 s.", "r²SCAN+U relaxation, 6 runs (spin-polarised): from 12 s (8 atoms, 448 k-points, 5 steps) to 53 s (32 atoms, 126 k-points, 5 steps) on 16 vCPUs (AMD EPYC), summing to 3.1 min.", "r²SCAN+U search for the lowest filling of the orbitals (16 atoms, 20 k-points, spin-polarised, light settings): 60 s on 4 vCPUs (AMD EPYC).", "r²SCAN+U single point with band energies, 5 runs (16 atoms, 576 k-points, spin-polarised): from 16 s (bands at 27 k-points) to 36 s (bands at 380 k-points) on 16 vCPUs (AMD EPYC), summing to 2.1 min.", "Together these used 2.1 vCPU-hours."]}}